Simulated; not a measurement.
{"series": "Mo((CH3)3CN)2*, on the clean faces of conductors", "what_changes": "the face", "about": "These values are gathered from the members' own records, and the series may have further members that aren't given here. A pair of members is compared in the methods that have both. The methods disagree on it if two put it in opposite orders, each by more than any stated margin, and it's otherwise too close to tell if one is within that margin. Signs are counted likewise. A percentage is null where the mean size is within the margin. Agreement between methods doesn't show that they're right.", "quantities": [{"quantity": "the energy of Mo(solid) + 8 CH4(g) + 2 NH3(g) → Mo((CH3)3CN)2* + 10 H2(g), in eV", "methods_and_checks": ["Plane-wave PAW DFT. rev-vdW-DF2 made the structures and vibrations, from starts that learned potentials proposed, and r²SCAN+rVV10, optB88-vdW and RPBE are single points on those structures. optB88-vdW is close kin to rev-vdW-DF2, so their agreement shows little, and RPBE has no dispersion, so it binds large fragments too weakly. A star marks what is adsorbed. Each fragment is alone in its cell on a clean face, where a film that grows is crowded and rough. Energies are electronic, with no zero-point energy unless they say so. Against 9 binding energies of H, O and small molecules on Ru, Rh and Ir, derived from measurements, the mean absolute error was 0.33 eV (29% of the mean size) in rev-vdW-DF2, 0.49 (43%) in r²SCAN+rVV10, 0.33 (29%) in optB88-vdW and 0.29 (25%) in RPBE. In rev-vdW-DF2, all of them were too strong. RPBE's error is mostly that of NH₃ and two alkanes, which it binds too weakly or not at all. In rev-vdW-DF2, 7 differences between them of over 0.2 eV (0.61 on average) were 25% off, and 100% had the right sign. So rev-vdW-DF2 missed our pass mark (0.2 eV and 25%, with differences under 50% off and 85% right in sign). Trends between faces are barely tested. No measured case had a halogen, a precursor or a large ligand, or was on Mo or a compound. In all 26 whole reactions that were checked against tabulated enthalpies (of metal halides, carbonyls and RuO₄), all four methods put the way from the gaseous precursor to the film too far uphill, by a mean 1.6 to 1.9 eV a molecule (47% to 57% of the mean size). Their spread doesn't show this error, and how it's shared among the steps is unknown."], "members": [{"member": "Mo(110)", "note": "It has a ligand that touches its Mo only by another atom than the usual N, which is 3.46 Å away.", "rev-vdW-DF2": 2.88, "r²SCAN+rVV10": 3.32, "optB88-vdW": 2.72, "RPBE": 6.87}, {"member": "Mo(111)", "rev-vdW-DF2": 2.05, "r²SCAN+rVV10": 2.38, "optB88-vdW": 1.91, "RPBE": 5.86}, {"member": "Mo(321)", "rev-vdW-DF2": 2.09, "r²SCAN+rVV10": 2.49, "optB88-vdW": 1.92, "RPBE": 5.86}, {"member": "Mo₃Si(110)", "rev-vdW-DF2": 4.13, "r²SCAN+rVV10": 4.89, "optB88-vdW": 3.86, "RPBE": 7.31}, {"member": "Mo₅Si₃(110)", "rev-vdW-DF2": 4.3, "r²SCAN+rVV10": 5.02, "optB88-vdW": 4.06, "RPBE": 8.11}, {"member": "hexagonal MoSi₂(10-11)", "rev-vdW-DF2": 4.38, "r²SCAN+rVV10": 4.84, "optB88-vdW": 4.17, "RPBE": 7.87}, {"member": "tetragonal MoSi₂(110)", "rev-vdW-DF2": 4.03, "r²SCAN+rVV10": 4.82, "optB88-vdW": 3.75, "RPBE": 7.39}, {"member": "tetragonal MoSi₂(112)", "rev-vdW-DF2": 3.99, "r²SCAN+rVV10": 4.52, "optB88-vdW": 3.78, "RPBE": 7.37}], "agreement": {"margin": 0.05, "all methods but RPBE": {"on_each_member's_sign": {"agree": 8, "disagree": 0}, "on_each_pair's_order": {"agree": 23, "disagree": 1, "too_close_to_tell": 4}}, "all methods": {"on_each_member's_sign": {"agree": 8, "disagree": 0}, "on_each_pair's_order": {"agree": 21, "disagree": 3, "too_close_to_tell": 4}}, "r²SCAN+rVV10 against rev-vdW-DF2": {"on_each_member's_sign": {"agree": 8, "disagree": 0}, "on_each_pair's_order": {"agree": 23, "disagree": 1, "too_close_to_tell": 4}, "mean_difference": 0.554, "mean_absolute_difference_as_percent_of_the_mean_size": 15.9, "mean_absolute_difference_in_changes_between_members_as_percent_of_their_mean_size": 19.0}, "optB88-vdW against rev-vdW-DF2": {"on_each_member's_sign": {"agree": 8, "disagree": 0}, "on_each_pair's_order": {"agree": 26, "disagree": 0, "too_close_to_tell": 2}, "mean_difference": -0.21, "mean_absolute_difference_as_percent_of_the_mean_size": 6.0, "mean_absolute_difference_in_changes_between_members_as_percent_of_their_mean_size": 5.6}, "RPBE against rev-vdW-DF2": {"on_each_member's_sign": {"agree": 8, "disagree": 0}, "on_each_pair's_order": {"agree": 23, "disagree": 3, "too_close_to_tell": 2}, "mean_difference": 3.6, "mean_absolute_difference_as_percent_of_the_mean_size": 103.4, "mean_absolute_difference_in_changes_between_members_as_percent_of_their_mean_size": 30.5}}}]}